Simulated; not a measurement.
{"formula": "In4AsP3", "space_group": "Amm2", "property": "dielectric response", "method": {"name": "r²SCAN perturbation theory for the field, and r²SCAN+rVV10 finite displacements for the vibrations, at 0 K", "program": "dft", "known_error": "In our tests against measurements, in r²SCAN, electronic permittivities of main-group and closed-shell compounds were typically 4% too high (65 crystals), and static ones under 20 were 4% off (85, mostly measured at room temperature)."}, "notes": ["In our tests on crystals that have gaps under 1.5 eV and no Pb or Bi, the electronic permittivity was up to 40% off.", "The indices and the reflectance, at normal incidence, hold well below the gap and above the vibrations, and the polarisability is by Clausius and Mossotti's relation. A single permittivity is a mean over directions, and the single index and the reflectance follow from the mean electronic permittivity. The principal indices are listed lowest first, and the birefringence is their spread.", "Tensors have x along a and y in the plane of a and b, and a Born tensor is that of the atom at its site's listed position, with a row for each direction of the field. An element's sites are numbered in the structure's order.", "The listed frequencies are harmonic, at Γ and transverse, with each degenerate set given once. Stability away from Γ wasn't calculated.", "The static permittivity is for a cell that keeps its shape, so it leaves out any part from a piezoelectric strain."], "caution": "Some of these results are doubtful; see the notes after them.", "values": {"static_permittivity": 13.2, "electronic_permittivity": 10.3, "ionic_permittivity": 2.9, "refractive_index": 3.2, "principal_refractive_indices": [3.202, 3.202, 3.206], "birefringence": 0.004, "reflectance_below_the_gap": 0.275, "electronic_polarisability_Å3_per_formula_unit": 37.7, "static_permittivity_tensor": [[13.2, 0, 0], [0, 13.2, 0], [0, 0, 13.1]], "electronic_permittivity_tensor": [[10.3, 0, 0], [0, 10.2, 0], [0, 0, 10.3]], "born_charges_e": [{"site": "In1", "mean": 2.52, "tensor": [[2.56, 0, 0], [0, 2.47, 0], [0, 0, 2.52]]}, {"site": "In2", "mean": 2.62, "tensor": [[2.6, 0, 0], [0, 2.64, 0], [0, 0, 2.62]]}, {"site": "In3", "mean": 2.57, "tensor": [[2.56, 0, 0], [0, 2.58, 0.05], [0, 0.05, 2.57]]}, {"site": "As", "mean": -2.36, "tensor": [[-2.34, 0, 0], [0, -2.33, 0], [0, 0, -2.41]]}, {"site": "P1", "mean": -2.62, "tensor": [[-2.59, 0, 0], [0, -2.62, 0], [0, 0, -2.66]]}, {"site": "P2", "mean": -2.65, "tensor": [[-2.67, 0, 0], [0, -2.66, 0.02], [0, 0.02, -2.61]]}], "infrared_active_frequencies_cm-1": [47, 50, 51, 63, 65, 162, 163, 177, 221, 222, 225, 297, 298, 299, 310, 312, 314, 319, 326], "permittivity_that_each_adds": [0.0, 0.0, 0.0, 0.0, 0.0, 0.0, 0.0, 0.0, 0.25, 0.26, 0.23, 0.64, 0.63, 0.56, 0.09, 0.11, 0.07, 0.04, 0.01], "other_optical_frequencies_cm-1": [52, 305], "highest_polar_longitudinal_frequency_cm-1": 335}, "structure": {"cell": {"a": 4.195, "b": 8.392, "c": 11.87}, "sites": [["In", "2a", 0, 0, 0], ["In", "2a", 0, 0, 0.4955], ["In", "4e", 0.5, 0.2456, 0.2438], ["As", "2b", 0.5, 0, 0.8704], ["P", "2b", 0.5, 0, 0.371], ["P", "4d", 0, 0.2493, 0.6208]], "relaxed_in": "r²SCAN+rVV10", "starting_structure": "a calculated one from the Materials Project"}, "ground_state": {"method": "r²SCAN+rVV10", "program": "dft", "energy_above_hull_meV_per_atom": 4, "magnetic_order": "none"}, "notes_on_the_results": {"notes": ["The least direct gap is only 0.77 eV in r²SCAN, whose gaps are usually too narrow, so the electronic permittivity and the figures that follow from it may be too large. In our tests r²SCAN's ε∞ was 7% above measurement in GaAs, but 29% in Cu₂O, whose band edge has d states.", "Of the 2.90 that the ions add to the mean permittivity, 0.64 comes from the vibration at 297 cm⁻¹ (kinetic energy 80% P and 20% In), 0.63 from that at 298 cm⁻¹ (80% P and 19% In) and 0.56 from that at 299 cm⁻¹ (81% P and 19% In). The lowest vibration that adds 0.1 or more is at 221 cm⁻¹ (74% As and 26% In), and adds 0.25. The polar vibrations' mean frequency, weighted by what each adds and taken over inverse squares, is 273 cm⁻¹.", "The lowest optical vibration's kinetic energy is 71% In and 23% As, and the highest one's 98% P.", "The remaining notes are on the crystal's structure and ground state.", "At its size, the gap in r²SCAN+rVV10 is typically 20 to 40% too narrow, by our tests, and can be under half the real one."]}, "run_times": {"this_property": ["r²SCAN+rVV10 finite-difference Γ-point phonons with their ground state (8 atoms, 225 k-points): 3.1 min on 4 vCPUs (AMD EPYC 9R05).", "r²SCAN DFPT permittivity and Born charges with their ground state (8 atoms, 225 k-points, 225-point k-mesh for the density and further k-points of its own for the field's response): 65 s on 16 vCPUs (AMD EPYC).", "Together these used 30 vCPU-minutes."]}}